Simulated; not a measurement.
{"formula": "RhPt2Ge4", "space_group": "C2/m", "property": "plasma frequency and Fermi velocity", "method": {"name": "r²SCAN", "program": "The DFT code and BoltzTraP2 26.3.1", "known_error": "In our tests on 28 metals, its plasma frequencies missed the measured ones by 13% in the median and were mostly too high, most of all in the magnets Fe and FeSn, at 1.7 and 2.6 times the measured."}, "notes": ["BoltzTraP2 interpolated the bands from 1352 irreducible k-points. The sums over the Fermi surface are at 300 K, without spin–orbit coupling. The plasma frequency is Drude's, unscreened. All electrons are taken to have one mean free path λ, which isn't calculated. Correlations that make electrons heavier are left out."], "values": {"plasma_frequency_eV": 3.61, "rms_fermi_velocity_1e5_m_per_s": 6.21, "resistivity_times_mean_free_path_1e-16_ohm_m2": 24.6, "lowest_plasma_frequency_eV": 2.4, "highest_plasma_frequency_eV": 4.62, "resistivity_times_mean_free_path_along_best_axis_1e-16_ohm_m2": 15.6, "resistivity_times_mean_free_path_along_worst_axis_1e-16_ohm_m2": 49.0}, "structure": {"cell": {"a": 12.219, "b": 3.427, "c": 6.262, "beta": 116.08}, "sites": [["Rh", "2a", 0, 0, 0], ["Pt", "4i", 0.2592, 0, 0.3054], ["Ge", "4i", 0.087, 0, 0.4443], ["Ge", "4i", 0.3595, 0, 0.0321]], "relaxed_in": "r²SCAN", "starting_structure": "a calculated one from the Alexandria database"}, "ground_state": {"method": "r²SCAN", "program": "dft", "energy_above_hull_meV_per_atom": 49, "magnetic_order": "none"}, "notes_on_the_results": {"notes": ["The plasma frequency is 4.62 eV along b, 3.47 at 12° from c and 2.40 at 12° from the normal to the bc plane, with a root mean square of 3.61. On their own k-mesh, these sums have 0.22 states per eV and atom at the Fermi level.", "The resistivity times λ is 15.6 × 10⁻¹⁶ Ω m² along b, 26.7 at 8° from c and 49.0 at 8° from the normal to the bc plane, with a harmonic mean of 24.6."]}, "run_times": {"this_property": ["r²SCAN single point with band energies, 5 runs (7 atoms, 384 k-points): from 10 s (bands at 176 k-points) to 21 s (bands at 1,352 k-points) on 16 vCPUs (AMD EPYC), summing to 69 s.", "BoltzTraP2, band interpolation and Boltzmann transport, 3 runs (7 atoms, 5 bands): from 5 s (176 irreducible k-points) to 9 s (1,352 irreducible k-points) on 4 vCPUs (AMD EPYC), summing to 19 s.", "Together these used 20 vCPU-minutes."]}}